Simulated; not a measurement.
{"fragment": "Ti(CH3CH(CH3)O)3", "formula": "TiC9H21O3", "face": "C49-TiSi₂(021)", "about": "Part of a network of reactions for the thermal atomic layer deposition of TiSi2 on itself. The slab was cut from the crystal at rev-vdW-DF2's lattice (a = 3.537, b = 13.585, c = 3.572 Å), and is 8.6 Å thick, with its lowest 56% of atoms held and Si outermost. In rev-vdW-DF2 it had the lowest surface energy, by only 0.1%, of 34 endings of 9 low-index faces that aren't polar, each in its smallest cell, at chemical potentials midway between those of the film's equilibria with its two neighbouring solids. In rev-vdW-DF2's tests of this slab with Cl, CO and an adatom, a finer k-mesh than the energies' moved an energy of adsorption by up to 0.010 eV (0.7%), a wider cell (where the site was the same) by 0.01 eV (0.8%), and more held layers by 0.04 eV (3.3%), where the percentages are of those energies' mean size. By rev-vdW-DF2's static energies this ending would take up more Si even at the film's Si-poor limit, so a lone fragment here binds to a face that would probably be partly covered. The solid TiSi2 of a cycle's reactions is the usual form, against which this one's static energy is -0.015 eV an atom in rev-vdW-DF2. The film is taken to be this form of the crystal, though it may grow in another, or be amorphous.", "method": "Plane-wave PAW DFT. rev-vdW-DF2 made the structures and vibrations, from starts that learned potentials proposed, and r²SCAN+rVV10, optB88-vdW and RPBE are single points on those structures. optB88-vdW is close kin to rev-vdW-DF2, so their agreement shows little, and RPBE has no dispersion, so it binds large fragments too weakly. A star marks what is adsorbed. Each fragment is alone in its cell on a clean face, where a film that grows is crowded and rough. Energies are electronic, with no zero-point energy unless they say so. The slab is Ti42Si84, with its lowest 70 atoms held, in a cell of 1.90 nm² by 27.5 Å, with a dipole correction. Its k-mesh is 2×2 shifted for structures and 2×2 shifted for energies, which are extrapolated from a Gaussian smearing of 0.2 eV. Each energy had a search for lower electronic states. rev-vdW-DF2's also tested for a magnet, and the other methods have spin only where it found one. Free molecules and solids were relaxed in rev-vdW-DF2 too, in cells and meshes of their own, and each method has one cutoff for them and the slab. Atoms count as bonded within 1.22 times the sum of their covalent radii plus 0.1 Å, and hollows of different stacking aren't told apart. Wavenumbers are with the slab held still, so by the reduced mass the stretch of a bond to one of its atoms is too low, by up to about half where that atom is much the lighter.", "search": "The learned potential PET-MAD relaxed 112 starts, which were made by docking it at random sites. It then tried 96 changes to the lowest. Another learned potential relaxed 144 more starts. DFT relaxed 4 of the proposed structures.", "known_errors": ["Against 9 binding energies of H, O and small molecules on Ru, Rh and Ir, derived from measurements, the mean absolute error was 0.33 eV (29% of the mean size) in rev-vdW-DF2, 0.49 (43%) in r²SCAN+rVV10, 0.33 (29%) in optB88-vdW and 0.29 (25%) in RPBE. In rev-vdW-DF2, all of them were too strong. RPBE's error is mostly that of NH₃ and two alkanes, which it binds too weakly or not at all. In rev-vdW-DF2, 7 differences between them of over 0.2 eV (0.61 on average) were 25% off, and 100% had the right sign. So rev-vdW-DF2 missed our pass mark (0.2 eV and 25%, with differences under 50% off and 85% right in sign). Trends between faces are barely tested. No measured case had a halogen, a precursor or a large ligand, or was on Mo or a compound.", "In all 26 whole reactions that were checked against tabulated enthalpies (of metal halides, carbonyls and RuO₄), all four methods put the way from the gaseous precursor to the film too far uphill, by a mean 1.6 to 1.9 eV a molecule (47% to 57% of the mean size). Their spread doesn't show this error, and how it's shared among the steps is unknown.", "A random 75 early fragments were searched again, about three times as hard and from another seed. In rev-vdW-DF2 that found a state over 0.1 eV lower (3% of a mean formation energy) in 6 of them, by at most 0.8 eV. The larger ones among them had had about 50 to 65 starts on PET-MAD, where later ones have 112."], "formation_energy_eV": {"reaction": "Ti(solid) + 9 CH4(g) + 3 H2O(g) → Ti(CH3CH(CH3)O)3* + 10.5 H2(g)", "rev-vdW-DF2": 1.2, "r²SCAN+rVV10": 1.57, "optB88-vdW": 0.8, "RPBE": 4.89, "range": "4.09 eV, 193% of their mean size (0.77 eV without RPBE)", "signs": "agree"}, "in_rev-vdW-DF2": {"bonded": "Ti to 4 Si and 1 Ti; O to 1 Si (×2)", "bonds_to_the_slab_Å": {"Ti1–Si(s)": [2.73, 2.83, 2.91, 3.0], "Ti1–Ti(s)": [2.84], "O23–Si(s)": [1.8], "O34–Si(s)": [1.82]}, "own_bonds_Å": {"C2–C6": 1.52, "C6–C8": 1.52, "Ti1–O12": 1.79, "C6–O12": 1.44, "C13–C17": 1.51, "C17–C19": 1.51, "Ti1–O23": 2.03, "C17–O23": 1.48, "C24–C28": 1.52, "C28–C30": 1.52, "Ti1–O34": 2.03, "C28–O34": 1.48}, "bader_charge_e": -0.42, "bader_charges_e": {"Ti1": 1.67, "C2": 0.03, "C6": 0.48, "C8": 0.03, "O12": -1.07, "C13": 0.01, "C17": 0.42, "C19": 0.02, "O23": -1.31, "C24": 0.02, "C28": 0.42, "C30": 0.03, "O34": -1.3}, "work_function_eV": {"clean": 4.95, "with_it": 3.89}, "d_band_centre_of_the_bonded_atoms_when_clean_eV": 1.01, "largest_move_of_a_slab_atom_Å": 0.26, "structure_Å": "Ti1 0.00 0.00 1.42; C2 3.23 -0.60 3.73; H3 3.49 0.30 3.16; H4 2.80 -0.30 4.70; H5 4.15 -1.16 3.92; C6 2.25 -1.46 2.96; H7 2.70 -1.73 1.98; C8 1.85 -2.74 3.68; H9 1.15 -3.33 3.06; H10 1.36 -2.51 4.64; H11 2.74 -3.36 3.87; O12 1.07 -0.70 2.67; C13 -2.02 -2.20 3.03; H14 -1.31 -2.81 2.45; H15 -2.68 -2.89 3.59; H16 -1.46 -1.60 3.76; C17 -2.86 -1.33 2.13; H18 -3.39 -1.98 1.40; C19 -3.87 -0.46 2.85; H20 -3.37 0.17 3.60; H21 -4.42 0.18 2.14; H22 -4.60 -1.10 3.36; O23 -1.97 -0.47 1.32; C24 1.19 2.96 3.31; H25 1.59 1.98 3.62; H26 1.30 3.66 4.15; H27 1.78 3.34 2.47; C28 -0.28 2.84 2.93; H29 -0.65 3.82 2.59; C30 -1.16 2.30 4.04; H31 -1.12 2.97 4.91; H32 -0.82 1.30 4.36; H33 -2.21 2.23 3.70; O34 -0.41 1.96 1.76; Ti(s) 0.10 0.47 -1.39; Si(s) 0.58 -2.03 -0.31; Si(s) -2.27 -0.07 -0.41; Si(s) 2.31 0.89 0.05; Si(s) -0.50 2.64 0.08"}, "run_times": ["a search for a fragment's poses with the learned potential PET-MAD (160 atoms): 1,618 s on 16 vCPUs (Intel Xeon).", "relaxations with a learned potential, and not DFT (160 atoms): 42 s on one shared H100.", "rev-vdW-DF2 relaxation of a slab, 5 runs (126 to 160 atoms): 64 to 1,783 s each on 16 vCPUs (AMD EPYC, Intel Xeon).", "rev-vdW-DF2 single point on a slab, with a search for lower electronic states, 3 runs (126 to 160 atoms): 142 to 356 s each on 16 vCPUs (AMD EPYC, Intel Xeon).", "r²SCAN+rVV10 single point on a slab, with a search for lower electronic states, 2 runs (126 to 160 atoms): 318 to 371 s each on 16 vCPUs (Intel Xeon).", "optB88-vdW single point on a slab, with a search for lower electronic states, 2 runs (126 to 160 atoms): 127 to 140 s each on 16 vCPUs (Intel Xeon).", "RPBE single point on a slab, with a search for lower electronic states, 2 runs (126 to 160 atoms): 38 to 63 s each on 16 vCPUs (AMD EPYC, Intel Xeon).", "rev-vdW-DF2 force constants of an adsorbate by finite differences in the DFT code, 6 runs (160 atoms): 1,137 to 3,432 s each on 16 vCPUs (AMD EPYC, Intel Xeon)."]}